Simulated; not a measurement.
{"formula": "Pu3F8", "space_group": "Pm-3m", "property": "band gap", "method": {"name": "HSE06, without phonons or spin–orbit coupling", "program": "dft"}, "notes": ["HSE06 exaggerates a metal's splitting of the spins, and can make a half-metal of one that really has no such gap, or no moments.", "The calculation keeps the crystal's symmetry, so it could miss a gap that needs orbitals or charges to order, or atoms to pair.", "The remaining notes are on the crystal's structure and ground state.", "A partly filled 5f shell has several states in r²SCAN, and a calculation can end in one that is up to 0.1 eV per atom above the lowest, with another gap and another ranking of the magnetic orders. In our tests, r²SCAN's volumes for metals with moments on plutonium ran from 6% too small to 10% too large.", "The ground state's moments on plutonium are the spins alone, without the orbital moments that spin–orbit coupling brings. The real moments on plutonium, and their order, may be quite different, and in many such metals they vanish.", "DFT can miss strong correlation in the 5f bands of plutonium, so the real states at the Fermi level may be quite different.", "Without a U, r²SCAN can turn an insulating oxide or halide with moments into a metal.", "r²SCAN can give a metal moments that are too large, or that the real one lacks, and can choose the wrong order."], "caution": "Some of these results are doubtful; see the notes after them.", "values": {"band_gap_eV": 0.0, "gap_of_one_spin_eV": 8.75}, "structure": {"cell": {"a": 5.73}, "sites": [["Pu", "3c", 0, 0.5, 0.5], ["F", "8g", 0.2637, 0.2637, 0.2637]], "relaxed_in": "r²SCAN", "starting_structure": "a calculated one from the Alexandria database"}, "ground_state": {"method": "r²SCAN", "program": "dft", "energy_above_hull_meV_per_atom": 71, "band_gap_eV": 0.0, "band_gap_with_spin_orbit_eV": 0.0, "magnetic_order": "ferromagnetic"}, "notes_on_the_results": {"notes": ["It is a half-metal in HSE06: the minority spin has a gap of 8.75 eV, with the Fermi level about 7.7 eV above the gap's lower edge.", "In r²SCAN it is a half-metal too.", "The remaining notes are on the crystal's structure and ground state.", "A distortion to a lower symmetry strains the crystal by up to 1.3% and shifts atoms by up to 0.05 Å, which is averaged out in the structure that is given."], "on_the_method": {"known_error": "In our tests HSE06 and r²SCAN disagreed on which magnets are half-metals, as on Co₂MnSi and Co₂FeSi, and we have no test of one spin's gap against measurement."}}, "run_times": {"this_property": ["HSE06 single point with band energies, 2 runs (11 atoms, 108 k-points, bands at 11 k-points, spin-polarised): 5.1 to 6.6 min each on 16 vCPUs (AMD EPYC).", "PBEsol+U single point, 3 runs (11 atoms, 3×3×3 k-mesh, spin-polarised): 20 to 27 s each on 4 vCPUs (Intel Xeon), summing to 68 s.", "PBEsol+U search for the lowest filling of the orbitals (11 atoms, 3×3×3 k-mesh, spin-polarised, light settings): 34 s on 4 vCPUs (Intel Xeon).", "Together these used 3.2 vCPU-hours."]}}